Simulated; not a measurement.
{"formula": "BeMnSe2", "space_group": "I-42d", "property": "altermagnetism and spin splitting", "method": {"name": "r²SCAN", "program": "dft", "known_error": "Its classing of a given order agreed with a second analysis for all 137 antiferromagnets in our tests, and r²SCAN overstated the largest splitting by 40% in the one metal that we set against photoemission (Yang et al., arXiv:2405.12575)."}, "notes": ["In the calculated order, spins are opposed in all of the Mn–Mn pairs at 3.85 Å and in none at 5.58 Å. The real crystal's pattern can be another.", "The remaining notes are on the crystal's structure and ground state.", "r²SCAN can choose the wrong magnetic order, or give one to a crystal that really has none."], "caution": "The crystal's structure or ground state is in some doubt; see the notes after the results.", "values": {"is_altermagnet": true, "largest_spin_moment_within_a_sphere_μB": 4.24, "wave_type": "g", "mean_splitting_in_the_top_1_eV_of_filled_states_eV": 0.026, "mean_splitting_in_the_bottom_1_eV_of_empty_states_eV": 0.014, "largest_splitting_in_those_filled_states_eV": 0.24, "is_clearly_below_other_sorts_of_order": true, "best_other_order_less_best_altermagnet_meV_per_magnetic_atom": 21}, "structure": {"cell": {"a": 5.583, "c": 10.631}, "sites": [["Be", "4a", 0, 0, 0], ["Mn", "4b", 0, 0, 0.5], ["Se", "8d", 0.2082, 0.25, 0.125]], "relaxed_in": "r²SCAN", "starting_structure": "a calculated one from the Alexandria database"}, "ground_state": {"method": "r²SCAN", "program": "dft", "energy_above_hull_meV_per_atom": 30, "magnetic_order": "antiferromagnetic"}, "notes_on_the_results": {"notes": ["It is an altermagnet, of g-wave type. No translation or inversion takes one spin's atoms to the other's, but a twofold rotation does. So the two spins' bands are split, with a sign that changes across four surfaces through Γ. Of the orders that were searched, the best that isn't an altermagnet lies 21 meV per Mn higher. That compares the best order of each sort on the structure and k-points of the search's rougher runs, and so leaves out what each gains by relaxing. An order that alternates from cell to cell is no altermagnet. For each of the 3 distinct ways to double the cell, the one that is most like this order was also run, with no atom moved from this order's own relaxed structure. The lowest of those, which alternates across the (101) planes, lies 23 meV per Mn higher. The energy that is given for the best other order counts the lowest of the doubled cells too.", "The splittings leave out spin–orbit coupling, and are between each band and the same band of the other spin at its k-point. A mean splitting is over a mesh of 1,009 k-points that is skewed to keep off the planes where symmetry allows no splitting. The largest splitting found in the top 1 eV of the filled states is 0.24 eV, between −0.99 and −0.75 eV from the valence top, at a point near k = (0.38, 0.15, 0.03). Bands are paired in order of energy, which understates a splitting where they cross. Here k is in the reciprocal axes of the conventional cell.", "The remaining notes are on the crystal's structure and ground state.", "Without a U, the gap in r²SCAN of a compound with moments on an open d shell can be several times too narrow."]}, "run_times": {"this_property": ["r²SCAN single point with band energies (8 atoms, 245 k-points, bands at 504 k-points, spin-polarised): 30 s on 16 vCPUs (AMD EPYC).", "r²SCAN single point, 2 runs (spin-polarised): 7 s (8 atoms, 128 k-points) and 13 s (16 atoms, 64 k-points) on 4 vCPUs (AMD EPYC).", "r²SCAN single point, 2 runs (16 atoms, 64 k-points, spin-polarised): 6 s each on 16 vCPUs (AMD EPYC).", "Together these used 13 vCPU-minutes."]}}